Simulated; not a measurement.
{"formula": "Zr6Co16Si7", "space_group": "Fm-3m", "property": "dilute substitutional solute", "of": {"solute": "Mo"}, "method": {"name": "r²SCAN supercell, relaxed in a fixed cell and corrected for its strain", "program": "dft", "known_error": "In pure non-magnetic metals, plain r²SCAN missed 22 measured heats of solution by 0.13 eV on average and up to 0.5, 32 changes of volume by 0.6 Å³ and up to 3.8, with transition metals' the worst, and 18 bindings with a vacancy by 0.07 eV and up to 0.2, and all three heats at saturation were 0.3 to 0.7 eV too high; no compound was checked; no magnet was checked in this functional."}, "notes": ["One atom of Mo took the place of one of Zr or Si or Co in an antiferromagnetic supercell of 58 atoms that repeats every 8.0 Å, and the atoms were relaxed in the fixed cell. Each of five unlike sites was calculated.", "An element's sites are numbered in the order in which the structure lists them.", "The remaining notes are on the crystal's structure and ground state.", "r²SCAN can give a metal moments that are too large, or that the real one lacks, and can choose the wrong order."], "structure": {"cell": {"a": 11.376}, "sites": [["Zr", "24e", 0.291, 0, 0], ["Co", "32f", 0.12, 0.12, 0.12], ["Co", "32f", 0.3265, 0.3265, 0.3265], ["Si", "4a", 0, 0, 0], ["Si", "24d", 0, 0.25, 0.25]], "relaxed_in": "r²SCAN", "starting_structure": "a calculated one from the Materials Project"}, "values": {"replaces": "Zr", "heat_of_solution_from_its_element_eV": -0.04, "chemical_potential_of_the_replaced_atom_for_that_heat_from_its_element_eV": -1.74, "heat_of_solution_at_saturation_eV": 0.25, "change_of_volume_Å3_per_solute_atom": -5.7}, "ground_state": {"method": "r²SCAN", "program": "dft", "energy_above_hull_meV_per_atom": 0, "magnetic_order": "antiferromagnetic"}, "notes_on_the_results": {"notes": ["Its heat of solution on Zr is −0.04 eV, counted from bcc Mo (space group Im-3m), so dissolving it gives off heat. That is for the growth of the host that favours the solute most, with a chemical potential, counted from the element at 0 K, of −1.74 eV for Zr, in equilibrium with elemental Co and solid ZrCo₂Si₂ from the Materials Project. The heat would be 0.55 eV on Si1, 1.00 eV on Si2, 1.15 eV on Co1 and 1.39 eV on Co2, in the growth that favours each. So those differences needn't be site preferences. The Mo prefers the site of Zr to that of Co1 by 1.36 eV where the host is grown poorest in Zr, the site of Si1 to that of Zr by 0.57 eV where it is poorest in Si, and the site of Zr to that of Co1 by 0.61 eV where it is poorest in Co. At saturation the heat on Zr is 0.25 eV, with chemical potentials, counted from the elements at 0 K, of −0.27 eV for Mo and −1.72 eV for Zr, in equilibrium with elemental Co, solid MoCoSi from our own calculations and solid ZrCo₆Si₄ (structure by analogy). That heat depends on how stable solid MoCoSi and solid ZrCo₆Si₄ really are, for which only a predicted structure was used. The higher the heat at saturation, the less dissolves.", "With the Mo on Zr, relaxing moves the nearest atoms: 8 Co by 0.04 Å inwards on average; 4 Si by 0.03 Å inwards. The Mo stays on the site, and as nearest neighbours has 8 Co at 2.68 to 2.80 Å and 4 Si at 2.85 Å. By the cell's stress and the host's bulk modulus, each atom of Mo would shrink the crystal by 5.7 Å³, or 45% of a mean atom's volume. For the fixed cell's strain, 0.02 eV has been taken off its energy there. The Mo has next to no moment.", "On Si1 the Mo would change the volume by +7.2 Å³, has next to no moment, and has 8 Co at 2.39 Å. On Si2 it would change the volume by +7.7 Å³, has next to no moment, and has 8 Co at 2.36 to 2.49 Å. On Co1 it would change the volume by +7.1 Å³, has a moment of 0.71 μB, and has 4 Si at 2.50 to 2.59 Å, 6 Co at 2.54 to 2.72 Å and 3 Zr at 2.83 Å. On Co2 it would change the volume by +7.4 Å³, has a moment of 0.12 μB, and has 6 Co at 2.44 to 2.47 Å, 3 Si at 2.46 Å and 3 Zr at 2.90 Å.", "No site between the atoms was calculated. Each cell was relaxed again after the Mo had been pushed 0.3 Å off its place, so that no symmetry could hold it. That gained no more than 0.02 eV. A lower form may still have been missed. Zero-point motion and the entropy of vibrations are left out."]}, "run_times": {"this_property": ["Choice of a supercell: 3 s on 16 vCPUs (AMD EPYC).", "r²SCAN single point, 18 runs (spin-polarised): from 40 s (58 atoms, 25 k-points) to 17 min (58 atoms, 196 k-points) on 16 vCPUs, summing to 69 min.", "r²SCAN relaxation in a fixed cell, 15 runs (58 atoms, 25 k-points, spin-polarised): from 57 s to 4.9 min (both of those: 4 steps) on 16 vCPUs, summing to 35 min.", "Together these used 28 vCPU-hours.", "Its runs, timed or not, include those on the perfect crystal, but not any shared ones behind its elements' energies and its competing phases."]}}